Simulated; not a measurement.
{"formula": "SrAu2Sn2", "space_group": "P4/nmm", "property": "vacancy", "of": {"defect": "Sr vacancy", "charge": 0}, "method": {"name": "r²SCAN supercell, relaxed in a fixed cell", "program": "dft", "known_error": "In 25 pure metals the vacancy's energy was 0.3 eV from the measured one on average and up to 1.1 eV off; no alloy or metallic compound was checked, and of magnetic compounds only two oxides, whose O vacancies were 0.3 and 0.9 eV too high."}, "notes": ["It is in a supercell of 50 atoms that repeats every 10.6 Å.", "Its cell was run without spin, so no moment was looked for.", "In the compound the chemical potential of Sr is at most its element's, and wherever it is lower, the vacancy costs less by as much.", "The values leave out spin–orbit coupling."], "structure": {"origin_choice": 2, "cell": {"a": 4.723, "c": 11.295}, "sites": [["Sr", "2c", 0.25, 0.25, 0.2379], ["Au", "2a", 0.75, 0.25, 0], ["Au", "2c", 0.25, 0.25, 0.6355], ["Sn", "2b", 0.75, 0.25, 0.5], ["Sn", "2c", 0.25, 0.25, 0.8729]], "relaxed_in": "r²SCAN", "starting_structure": "a calculated one from the Materials Project"}, "values": {"formation_energy_with_its_atom_put_in_its_element_eV": 3.44, "the_same_with_no_atom_moved_eV": 3.63, "element_as": "fcc Sr (space group Fm-3m, ferromagnetic in r²SCAN, unlike the real metal; the moments lower that metal by about 8 meV per Sr atom)", "change_of_net_moment_muB": null}, "ground_state": {"method": "r²SCAN", "program": "dft", "energy_above_hull_meV_per_atom": 0, "magnetic_order": "none"}, "notes_on_the_results": {"notes": ["Relaxing moves the nearest atoms: 9 Sn by between 0.27 Å inwards and 0.07 Å outwards; 8 Au by between 0.04 Å inwards and 0.17 Å outwards.", "The vacancy is set against the supercell relaxed without it, which lies 0.02 eV under the undistorted crystal. A learned potential (PET-OMat) gave DFT its first guess, and found no other low minimum by pushing the atoms around this vacancy."]}, "run_times": {"this_property": ["The learned potential PET-OMat, relaxations of a supercell with a vacancy (49 atoms, 1 defect position): 67 s on 16 vCPUs (AMD EPYC).", "r²SCAN relaxation in a fixed cell, 2 runs (18 k-points): 89 s (50 atoms, 5 steps) and 2.3 min (49 atoms, 7 steps) on 16 vCPUs (AMD EPYC).", "r²SCAN single point, 4 runs: from 47 s (10 atoms, 600 k-points) to 4.7 min (50 atoms, 120 k-points) on 16 vCPUs (AMD EPYC), summing to 11 min.", "r²SCAN single point (10 atoms, 90 k-points): 22 s on 4 vCPUs (AMD EPYC).", "Together these used 4.1 vCPU-hours.", "Its runs, timed or not, include those on the perfect crystal, but not any shared ones behind its element's energy."]}}